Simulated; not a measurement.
{"formula": "CrNiRu3", "space_group": "P2_1/m", "property": "orbital make-up of the electronic states", "method": {"name": "r²SCAN, with Löwdin's projections of the states", "program": "our DFT code", "known_error": "In our tests on 61 crystals, our DFT code and VASP agreed within 0.05 eV on a centre and 1 point on a share nine times in ten, but another choice of orbitals often changes a share by 10 to 60% of itself, and typically moves a centre by 0.1 eV, or by 0.3 for an early metal's d and 0.7 for a metal's p."}, "notes": ["Our DFT code projects the states on free atoms' orbitals, made orthogonal by Löwdin's method, and our own script averages over energy, so counts and shares are approximate.", "A shell's centre is the mean energy of the middle 80% of its filled states, over all its element's atoms, and its marks are the means around their 10% and 90% points. Its count includes its share of the bonds, so a formally empty shell has one too.", "Energies are from the Fermi level, and states are counted down to −12 eV, or −17 for Cr 3d. A shell may have gaps between its marks, so its centre is a mean and needn't be a level. Weight in a distant band can pull a mark far out, and the centre too.", "Densities of states are of both spins, and are converged to about 5%, except beside narrow peaks and in dips. Those at the Fermi level are averaged over about 0.1 eV, so beside a steep edge they take in its tail.", "The rest of the states lies in shells that aren't named, such as most elements' outer s, or in no orbital, as between the atoms. Most metals' empty p shells aren't projected on, so their neighbours' counts and shares take in part of that weight.", "The remaining notes are on the crystal's structure and ground state.", "r²SCAN puts the magnetic metals Cr, Fe and Co too low in energy beside many of their compounds, so one that has been made can seem unstable, most of all where that element is among its competing phases.", "r²SCAN can give a metal moments that are too large, or that the real one lacks, and can choose the wrong order."], "values": {"filled_shells": {"Cr 3d": {"electrons_per_atom": 4.9, "centre_eV": -2.33, "lower_mark_eV": -4.9, "upper_mark_eV": -0.6}, "Ni 3d": {"electrons_per_atom": 8.8, "centre_eV": -2.25, "lower_mark_eV": -4.3, "upper_mark_eV": -0.8}, "Ru 4d": {"electrons_per_atom": 7.2, "centre_eV": -3.19, "lower_mark_eV": -5.4, "upper_mark_eV": -0.8}}, "states_at_the_fermi_level_per_eV_per_atom": 0.68, "mean_states_per_eV_per_atom_in_ranges_from_the_fermi_level": {"−1.5 to 0 eV": 1.21, "−0.3 to 0 eV": 0.76, "0 to 0.3 eV": 0.87, "0 to 1.5 eV": 1.03}, "shares_at_the_fermi_level_percent": {"Ru 4d": 53, "Cr 3d": 21, "Ni 3d": 18, "the rest": 8}, "states_at_the_fermi_level_per_eV_per_atom_of_its_element": {"Cr 3d": 0.7, "Ni 3d": 0.62, "Ru 4d": 0.6}}, "structure": {"cell": {"a": 4.618, "b": 4.194, "c": 6.986, "beta": 109.15}, "sites": [["Cr", "2e", 0.0614, 0.25, 0.302], ["Ni", "2e", 0.4685, 0.25, 0.0948], ["Ru", "2e", 0.2752, 0.25, 0.7101], ["Ru", "2e", 0.6677, 0.25, 0.493], ["Ru", "2e", 0.8562, 0.25, 0.8993]], "relaxed_in": "r²SCAN", "starting_structure": "a calculated one from the Alexandria database"}, "ground_state": {"method": "r²SCAN", "program": "our DFT code", "energy_above_hull_meV_per_atom": 72, "magnetic_order": "ferrimagnetic"}, "notes_on_the_results": {"notes": ["Within 1.5 eV of the Fermi level the density of states, per eV and atom and averaged over about 0.1 eV, is highest (1.57) at −1.05 eV. Within 1.5 eV of the Fermi level it is lowest (0.67) at −0.05 eV."]}, "run_times": {"this_property": ["Our DFT code, r²SCAN single point with density of states (10 atoms, 432 k-points, 2,400-point k-mesh for the density of states, spin-polarised): 1.8 min on 16 vCPUs (AMD EPYC)."]}}